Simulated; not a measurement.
{"formula": "LiNbFeSi", "space_group": "F-43m", "property": "orbital make-up of the electronic states", "method": {"name": "r²SCAN, with Löwdin's projections of the states", "program": "our DFT code", "known_error": "In our tests on 61 crystals, our DFT code and VASP agreed within 0.05 eV on a centre and 1 point on a share nine times in ten, but another choice of orbitals often changes a share by 10 to 60% of itself, and typically moves a centre by 0.1 eV, or by 0.3 for an early metal's d and 0.7 for a metal's p."}, "notes": ["Our DFT code projects the states on free atoms' orbitals, made orthogonal by Löwdin's method, and our own script averages over energy, so counts and shares are approximate.", "A shell's centre is the mean energy of the middle 80% of its filled states, over all its element's atoms, and its marks are the means around their 10% and 90% points. Its count includes its share of the bonds, so a formally empty shell has one too.", "Energies are from the valence-band top, and states are counted down to −12 eV, or −17 for Nb 4d and Si 3p. A shell may have gaps between its marks, so its centre is a mean and needn't be a level. Weight in a distant band can pull a mark far out, and the centre too.", "The shares of the highest filled and the lowest empty state are means over any states that are degenerate with them. Those within 0.3 eV can differ, since a flatter band nearby can outweigh that state.", "The rest of the states lies in shells that aren't named, such as most elements' outer s, or in no orbital, as between the atoms. Most metals' empty p shells aren't projected on, so their neighbours' counts and shares take in part of that weight.", "The remaining notes are on the crystal's structure and ground state.", "r²SCAN puts the magnetic metals Cr, Fe and Co too low in energy beside many of their compounds, so one that has been made can seem unstable, most of all where that element is among its competing phases.", "In an intermetallic compound, boride, carbide or silicide of a transition metal, the gap in r²SCAN can be too wide as well as too narrow."], "values": {"filled_shells": {"Nb 4d": {"electrons_per_atom": 4.5, "centre_eV": -2.39, "lower_mark_eV": -5.4, "upper_mark_eV": -0.9}, "Fe 3d": {"electrons_per_atom": 7.0, "centre_eV": -1.53, "lower_mark_eV": -3.5, "upper_mark_eV": -0.6}, "Si 3p": {"electrons_per_atom": 3.2, "centre_eV": -3.46, "lower_mark_eV": -5.1, "upper_mark_eV": -1.1}}, "shares_within_0.3_eV_of_the_valence_band_top_percent": {"Fe 3d": 64, "Nb 4d": 18, "Si 3p": 9, "the rest": 9}, "shares_within_0.3_eV_of_the_conduction_band_bottom_percent": {"Nb 4d": 89, "Fe 3d": 5, "Si 3p": 3, "the rest": 4}, "shares_of_the_highest_filled_state_percent": {"Fe 3d": 67, "Nb 4d": 17, "Si 3p": 7, "the rest": 9}, "shares_of_the_lowest_empty_state_percent": {"Nb 4d": 98, "the rest": 2}}, "structure": {"cell": {"a": 5.789}, "sites": [["Li", "4a", 0, 0, 0], ["Nb", "4c", 0.25, 0.25, 0.25], ["Fe", "4b", 0.5, 0.5, 0.5], ["Si", "4d", 0.75, 0.75, 0.75]], "relaxed_in": "r²SCAN", "starting_structure": "a calculated one from the Open Quantum Materials Database"}, "ground_state": {"method": "r²SCAN", "program": "our DFT code", "energy_above_hull_meV_per_atom": 97, "magnetic_order": "none"}, "run_times": {"this_property": ["Our DFT code, r²SCAN single point with density of states (4 atoms, 9×9×9 k-mesh, 17×17×17 k-mesh for the density of states): 23 s on 4 vCPUs (Intel Xeon)."]}}